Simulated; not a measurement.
{"formula": "Ba2CdS2F2", "space_group": "P-4m2", "property": "relaxed structure and formation energy", "method": {"name": "r²SCAN", "program": "dft", "known_error": "On compounds other than oxides and halides in our tests, it missed measured formation enthalpies by 0.06 eV per atom and volumes by 1.6% on average. Its competing phases and elements may have used any of our builds. Put on one zero, their energies agreed within 0.13 meV per atom in nine of ten, but about one magnetic run in fifty ended in another state."}, "notes": ["A learned potential took the relaxation's first steps, and DFT finished it. No distortion of lower symmetry was looked for, except any that an order of spins or orbitals brings, so the crystal may be unstable against one.", "The hull is built from a list of measured and predicted phases of these elements, in the same method. Most of those were relaxed by a learned potential and then loosely by DFT, which in a few left the potential's cell as it was.", "A label such as F1 counts that element's sites, in the structure's order.", "The formation energy is relative to bcc Ba, hcp Cd, orthorhombic S₈ and F₂ molecules.", "Our list of phases has no other structure of this formula, so none was compared.", "The gap in r²SCAN is typically 20 to 30% too narrow, by our tests."], "values": {"formation_energy_eV_per_atom": -2.712, "energy_above_hull_meV_per_atom": 17, "cohesive_energy_eV_per_atom": 4.54, "band_gap_eV": 2.78, "gap_is_direct": true, "least_direct_gap_eV": 2.78, "density_g_per_cm3": 4.98, "volume_Å3_per_atom": 23.32, "magnetic_order": "none", "dimensions_of_bonding": 3, "is_polar": false, "nearest_neighbours_Å": {"Cd–S": 2.6, "Ba–F": 2.62}, "neighbours": {"Ba": "4 F at 2.62 Å and 4 S at 3.33 Å", "Cd": "4 S at 2.60 Å [CdS₄ tetrahedron]", "S": "2 Cd at 2.60 Å (107° apart) and 4 Ba at 3.33 Å", "F1": "4 Ba at 2.62 Å", "F2": "4 Ba at 2.62 Å"}, "shortest_distances_of_other_pairs_Å": {"Ba–Cd": 3.74}, "lowest_mixture_of_other_formulas": [{"formula": "BaF2", "space_group": "Fm-3m", "share_of_atoms": 0.429, "formation_energy_eV_per_atom": -4.183, "structure_is_from": "the Materials Project"}, {"formula": "Ba2CdS3", "space_group": "Pnma", "share_of_atoms": 0.429, "formation_energy_eV_per_atom": -1.914, "structure_is_from": "the Materials Project"}, {"formula": "CdS", "space_group": "P6_3mc", "share_of_atoms": 0.143, "formation_energy_eV_per_atom": -0.81, "structure_is_from": "the Materials Project"}], "energy_above_that_mixture_meV_per_atom": 17}, "structure": {"cell": {"a": 4.167, "c": 9.401}, "sites": [["Ba", "2g", 0, 0.5, 0.3307], ["Cd", "1a", 0, 0, 0], ["S", "2g", 0, 0.5, 0.8347], ["F", "1c", 0.5, 0.5, 0.5], ["F", "1d", 0, 0, 0.5]], "relaxed_in": "r²SCAN", "before_relaxation": {"source": "a calculated one from the Open Quantum Materials Database", "space_group": "P-4m2", "cell": {"a": 4.167, "c": 9.349}, "sites": [["Ba", "2g", 0, 0.5, 0.3281], ["Cd", "1a", 0, 0, 0], ["S", "2g", 0, 0.5, 0.8334], ["F", "1c", 0.5, 0.5, 0.5], ["F", "1d", 0, 0, 0.5]]}}, "notes_on_the_results": {"notes": ["Through its 4 S and 4 F, Ba shares faces with 4 Ba, edges with 4 Ba and 2 Cd, and corners with 4 Ba and 4 Cd. Through its 4 S, Cd shares edges with 4 Ba, and corners with 8 Ba and 4 Cd (Cd–S–Cd 107°).", "No moments survive from a start with parallel spins.", "The band gap is direct, at Γ."]}, "run_times": {"relaxation_and_ground_state": ["The learned potential PET-MAD, first guess at the structure, which DFT may not use (7 atoms): 14 s on 4 vCPUs (AMD EPYC).", "r²SCAN single point, 2 runs (7 atoms): 12 s (64 k-points, spin-polarised) and 18 s (256 k-points) on 4 vCPUs (Intel Xeon).", "r²SCAN relaxation (7 atoms, 64 k-points, 5 steps): 19 s on 4 vCPUs (Intel Xeon).", "r²SCAN single point with band energies, 2 runs (7 atoms, 64 k-points): 8 s (bands at 3 k-points) and 24 s (bands at 58 k-points) on 4 vCPUs (Intel Xeon).", "Together these used 6.3 vCPU-minutes."]}}